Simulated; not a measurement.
{"formula": "CuSc6I10", "space_group": "P-1", "property": "electric field gradients and quadrupole couplings", "method": {"name": "r²SCAN+rVV10", "program": "dft", "known_error": "In our tests on 74 crystals, 83 quadrupole couplings of various elements lay typically 10% from the measured ones, and within 25% four times in five, though small ones can be far off."}, "notes": ["The gradients are for atoms at rest. Vzz is the tensor's principal value of largest size. A coupling is the size of eQVzz/h, for the isotope's tabulated quadrupole moment Q (Stone, IAEA, INDC(NDS)-0833, 2021). A site's number counts its element's sites in the structure's order.", "Spin–orbit coupling is left out, which can move the gradients at and beside I. In our tests it moved some heavy elements' by next to nothing, and Bi's in Bi₂Se₃ by over half.", "The remaining notes are on the crystal's structure and ground state.", "r²SCAN binds monovalent Cu in halides too weakly against divalent Cu and the metal, by 0.3 to 0.5 eV for each Cu atom in our tests against measurement. So it makes the real CuCl, CuBr and CuI unstable, and halides with less Cu too stable."], "caution": "Some of these results are doubtful; see the notes after them.", "structure": {"cell": {"a": 7.16, "b": 9.128, "c": 9.159, "alpha": 107.15, "beta": 96.94, "gamma": 104.55}, "sites": [["Cu", "1a", 0, 0, 0], ["Sc", "2i", 0.0301, 0.7167, 0.9158], ["Sc", "2i", 0.1116, 0.0375, 0.7577], ["Sc", "2i", 0.3511, 0.1237, 0.164], ["I", "2i", 0.0877, 0.3697, 0.8179], ["I", "2i", 0.2093, 0.7351, 0.6466], ["I", "2i", 0.2667, 0.0901, 0.4626], ["I", "2i", 0.3568, 0.4525, 0.2733], ["I", "2i", 0.4544, 0.8142, 0.0942]], "relaxed_in": "r²SCAN+rVV10", "starting_structure": "a guess, made by putting other elements into another crystal's structure, and relaxing or resizing it with learned potentials"}, "values": {"sites": {"Cu": {"Vzz_1e21_V_per_m2": -0.48, "asymmetry": 0.99, "isotope": "63Cu", "quadrupole_coupling_size_MHz": 2.54, "highest_NQR_line_MHz": 1.46}, "Sc1": {"Vzz_1e21_V_per_m2": -2.46, "asymmetry": 0.52, "isotope": "45Sc", "quadrupole_coupling_size_MHz": 13.1, "highest_NQR_line_MHz": 2.73}, "Sc2": {"Vzz_1e21_V_per_m2": -3.02, "asymmetry": 0.22, "isotope": "45Sc", "quadrupole_coupling_size_MHz": 16.1, "highest_NQR_line_MHz": 3.42}, "Sc3": {"Vzz_1e21_V_per_m2": -3.41, "asymmetry": 0.6, "isotope": "45Sc", "quadrupole_coupling_size_MHz": 18.1, "highest_NQR_line_MHz": 3.74}, "I1": {"Vzz_1e21_V_per_m2": -22.7, "asymmetry": 0.86, "isotope": "127I", "quadrupole_coupling_size_MHz": 377, "highest_NQR_line_MHz": 102}, "I2": {"Vzz_1e21_V_per_m2": 5.36, "asymmetry": 0.35, "isotope": "127I", "quadrupole_coupling_size_MHz": 89.2, "highest_NQR_line_MHz": 26.1}, "I3": {"Vzz_1e21_V_per_m2": -23.1, "asymmetry": 0.86, "isotope": "127I", "quadrupole_coupling_size_MHz": 385, "highest_NQR_line_MHz": 104}, "I4": {"Vzz_1e21_V_per_m2": -15.3, "asymmetry": 0.45, "isotope": "127I", "quadrupole_coupling_size_MHz": 255, "highest_NQR_line_MHz": 73.8}, "I5": {"Vzz_1e21_V_per_m2": 11.9, "asymmetry": 0.21, "isotope": "127I", "quadrupole_coupling_size_MHz": 199, "highest_NQR_line_MHz": 59.1}}}, "ground_state": {"method": "r²SCAN+rVV10", "program": "dft", "energy_above_hull_meV_per_atom": 9, "magnetic_order": "none"}, "notes_on_the_results": {"notes": ["By Löwdin's projections, Cu's d orbitals hold 9.54 electrons, and dxy + dx²−y² − (dxz + dyz)/2 − dz² is 0.00, with z along the axis of Vzz. These counts move charge from anions to cations, so they compare only between sites with like neighbours, and to about 0.03 electron. A positive imbalance makes Vzz more positive, but uneven p orbitals, which aren't counted, often outweigh it.", "At Sc1, Sc2, Sc3, I1, I2, I3, I4 and I5, a coarser mesh of k-points may change the gradient by up to a quarter, or by 0.04 × 10²¹ V/m² where it is small.", "Where the asymmetry is near 1, Vzz's sign and axis say little.", "The remaining notes are on the crystal's structure and ground state.", "The ground state's Fermi level lies about 0.2 eV above a gap of about 0.5 eV, with 1 electron between them for every 17 atoms."]}, "run_times": {"this_property": ["r²SCAN+rVV10 single point with electric field gradients, 2 runs (17 atoms): 40 s (180 k-points) and 1.7 min (378 k-points) on 16 vCPUs (Intel Xeon).", "r²SCAN+rVV10 single point (17 atoms, 180 k-points, spin-polarised): 5.1 min on 16 vCPUs (AMD EPYC).", "Together these used 2.0 vCPU-hours."]}}